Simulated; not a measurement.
{"formula": "La2Ni4ZnSn3", "space_group": "P-4m2", "property": "electric field gradients and quadrupole couplings", "method": {"name": "r²SCAN", "program": "our DFT code", "known_error": "In our tests on 74 crystals, 83 quadrupole couplings of various elements lay typically 10% from the measured ones, and within 25% four times in five, though small ones can be far off."}, "notes": ["The gradients are for atoms at rest. Vzz is the tensor's principal value of largest size. A coupling is the size of eQVzz/h, for the isotope's tabulated quadrupole moment Q (Stone, IAEA, INDC(NDS)-0833, 2021). A site's number counts its element's sites in the structure's order.", "Spin–orbit coupling is left out, which can move the gradients at and beside Sn. In our tests it moved some heavy elements' by next to nothing, and Bi's in Bi₂Se₃ by over half."], "caution": "Some of these results are doubtful; see the notes after them.", "values": {"sites": {"La": {"Vzz_1e21_V_per_m2": -2.79, "asymmetry": 0.09, "Vzz_axis": "at right angles to c", "isotope": "139La", "quadrupole_coupling_size_MHz": 13.9, "highest_NQR_line_MHz": 2.97}, "Ni1": {"Vzz_1e21_V_per_m2": null}, "Ni2": {"Vzz_1e21_V_per_m2": 0.52, "asymmetry": 0.0, "isotope": "61Ni", "quadrupole_coupling_size_MHz": 2.04, "highest_NQR_line_MHz": 1.02}, "Ni3": {"Vzz_1e21_V_per_m2": 3.01, "asymmetry": 0.36, "isotope": "61Ni", "quadrupole_coupling_size_MHz": 11.8, "highest_NQR_line_MHz": 6.01}, "Zn": {"Vzz_1e21_V_per_m2": 3.49, "asymmetry": 0.0, "isotope": "67Zn", "quadrupole_coupling_size_MHz": 10.3, "highest_NQR_line_MHz": 3.09}, "Sn1": {"Vzz_1e21_V_per_m2": -4.46, "asymmetry": 0.0}, "Sn2": {"Vzz_1e21_V_per_m2": 1.23, "asymmetry": 0.2}}}, "structure": {"cell": {"a": 4.44, "c": 9.956}, "sites": [["La", "2g", 0, 0.5, 0.2447], ["Ni", "1a", 0, 0, 0], ["Ni", "1b", 0.5, 0.5, 0], ["Ni", "2g", 0, 0.5, 0.6188], ["Zn", "1c", 0.5, 0.5, 0.5], ["Sn", "1d", 0, 0, 0.5], ["Sn", "2g", 0, 0.5, 0.8729]], "relaxed_in": "r²SCAN", "starting_structure": "a calculated one from the Alexandria database"}, "ground_state": {"method": "r²SCAN", "program": "our DFT code", "energy_above_hull_meV_per_atom": 26, "magnetic_order": "none"}, "notes_on_the_results": {"notes": ["In 10²¹ V/m², Vzz comes out as +0.11 (asymmetry 0.00) at Ni1. That isn't given as a value, since it changes much with the k-points.", "Among the atoms of La, Vzz lies along 2 different directions.", "The gradient at Ni2 and Ni3 is less sure than the known error says. In our repeats of gradients over 0.3 × 10²¹ V/m² that passed our other checks, our DFT code's and VASP's sizes differed by over a quarter at 17 of 48 sites of Ni and 12 of 44 of Ir, against 4% of all others.", "At Ni2, Ni3, Zn, Sn1 and Sn2, a coarser mesh of k-points may change the gradient by up to a quarter, or by 0.04 × 10²¹ V/m² where it is small."]}, "run_times": {"this_property": ["Our DFT code, r²SCAN single point with electric field gradients (10 atoms, 2,028 k-points): 49 s on 16 vCPUs (AMD EPYC).", "Our DFT code, r²SCAN single point with electric field gradients (10 atoms, 968 k-points): 83 s on 4 vCPUs (AMD EPYC).", "Together these used 19 vCPU-minutes."]}}